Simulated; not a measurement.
{"formula": "MnS2", "space_group": "Pa-3", "property": "lattice thermal conductivity", "of": {"temperature_K": 600}, "method": {"name": "the phonons' Boltzmann equation with three-phonon, four-phonon and isotope scattering but none by spins, and wave-like tunnelling between branches, on forces from r²SCAN", "program": "The DFT code, phono3py 4.13 and FourPhonon 1.3, with our own scripts for the force constants", "known_error": "In our test of r²SCAN near 300 K on 7 crystals with such strongly damped phonons, it was typically a factor of 1.4 from the measured value, and mostly too low. None of those was a metal or a magnet, or held hydrogen."}, "notes": ["The conductivity is a mean over directions, for the perfect lattice as it is at 0 K, whether or not that survives to this temperature.", "The force constants were fitted to the forces in 32 randomly displaced supercells, with Born charges found by perturbation theory with PBEsol+U, on the crystal as relaxed in that, with a U of 3.9 eV on Mn.", "The strongest bonds set the cubic forces' share, which says little of a loosely held atom.", "The carriers' medians are weighted by the heat that each mode carries, and that of the free path needn't be the product of the other two. These medians follow whichever modes still carry the heat, so more scattering can raise them.", "Branches are counted from the lowest at each wavevector.", "The phonons' mesh has 729 wavevectors, and a listed mode's share of the heat is that of all its equivalent wavevectors together. The modes nearest Γ also stand for the longer waves that the mesh misses, so their shares, and those of the lowest frequencies, depend on the mesh.", "Tunnelling between branches is in the conductivity, and is left out of the shares of the heat and of the medians.", "The grains' walls are taken to scatter every phonon.", "The heat capacity and the diffusivity too are the vibrations' alone.", "Wavevectors q are in the reciprocal axes of the conventional cell.", "The remaining notes are on the crystal's structure and ground state.", "A real form can lie above another if it is made at high pressure or temperature. DFT can also misrank two forms, as r²SCAN puts rutile above anatase, and hcp Co above bcc.", "r²SCAN can choose the wrong magnetic order, or give one to a crystal that really has none."], "caution": "Some of these results are doubtful; see the notes after them.", "values": {"conductivity_W_per_m_K": 2.3, "isotopically_pure_conductivity_W_per_m_K": 2.3, "conductivity_in_100_nm_grains_W_per_m_K": 1.9, "frequency_below_which_heat_is_carried_in_100_nm_grains_cm-1": {"50%": 75, "90%": 169}, "percent_of_heat_by_the_lowest_three_branches_in_100_nm_grains": 65, "lattice_thermal_diffusivity_mm2_per_s": 1.1, "isochoric_heat_capacity_MJ_per_m3_K": 2.18, "heat_carriers": {"median_free_path_nm": 15, "median_speed_km_per_s": 3.0, "median_lifetime_ps": 3.9, "percent_of_heat_capacity_that_carries_half_the_heat": 0.77}, "frequency_below_which_heat_is_carried_cm-1": {"50%": 59, "90%": 152}, "percent_of_heat_by_frequency_cm-1": {"0 to 20": 13, "20 to 40": 15, "40 to 60": 25, "60 to 80": 13, "80 to 100": 11, "100 to 120": 7, "120 to 140": 5, "140 to 160": 3, "160 to 180": 4, "180 to 200": 3, "over 200": 2}, "percent_of_heat_by_branch": {"1": 32, "2": 19, "3": 22, "4": 2, "5": 2, "6": 2, "7 to 36": 22}, "modes_that_carry_the_most_heat": [{"branch": 3, "at": "q = (1/9, 1/9, 0)", "equivalent_wavevectors": 12, "frequency_cm-1": 49, "speed_km_per_s": 5.4, "lifetime_ps": 9.5, "percent_of_heat": 6.6}, {"branch": 1, "at": "q = (1/9, 0, 0)", "equivalent_wavevectors": 6, "frequency_cm-1": 20, "speed_km_per_s": 3.1, "lifetime_ps": 47, "percent_of_heat": 6.4}, {"branch": 2, "at": "q = (1/9, 0, 0)", "equivalent_wavevectors": 6, "frequency_cm-1": 20, "speed_km_per_s": 3.1, "lifetime_ps": 47, "percent_of_heat": 6.4}, {"branch": 1, "at": "q = (1/9, 1/9, 0)", "equivalent_wavevectors": 12, "frequency_cm-1": 28, "speed_km_per_s": 3.1, "lifetime_ps": 28, "percent_of_heat": 6.3}, {"branch": 3, "at": "q = (1/9, 1/9, 1/9)", "equivalent_wavevectors": 8, "frequency_cm-1": 59, "speed_km_per_s": 5.3, "lifetime_ps": 10, "percent_of_heat": 4.1}, {"branch": 3, "at": "q = (2/9, 1/9, 1/9)", "equivalent_wavevectors": 24, "frequency_cm-1": 82, "speed_km_per_s": 4.9, "lifetime_ps": 3.5, "percent_of_heat": 3.0}, {"branch": 3, "at": "q = (1/9, 0, 0)", "equivalent_wavevectors": 6, "frequency_cm-1": 35, "speed_km_per_s": 5.7, "lifetime_ps": 6.6, "percent_of_heat": 3.0}, {"branch": 1, "at": "q = (2/9, 1/9, 0)", "equivalent_wavevectors": 12, "frequency_cm-1": 43, "speed_km_per_s": 2.8, "lifetime_ps": 14, "percent_of_heat": 2.1}], "heat_capacity_weighted_anharmonic_linewidth_percent_of_frequency": 5.6, "that_linewidth_without_four_phonon_scattering_percent": 3.1, "cubic_forces_at_classical_thermal_displacements_percent_of_harmonic": 30, "four_phonon_percent_of_heat_carrying_phonons_scattering": 10, "tunnelling_percent_of_conductivity": 13}, "structure": {"cell": {"a": 6.056}, "sites": [["Mn", "4a", 0, 0, 0], ["S", "8c", 0.4004, 0.4004, 0.4004]], "relaxed_in": "r²SCAN", "starting_structure": "a measured one from the Crystallography Open Database"}, "ground_state": {"method": "r²SCAN", "program": "dft", "energy_above_hull_meV_per_atom": 64, "magnetic_order": "antiferromagnetic"}, "notes_on_the_results": {"notes": ["The forces are those of the antiferromagnetic state that was calculated, at 0 K. Its spins then have less symmetry than the crystal, so the fit averages the force constants over their domains, and misses the harmonic forces by 0.7%. Heat that the spins carry is left out, and so is their scattering of phonons. That scattering would lower the lattice's part, above all where the spins are disordered. In our test at 300 K, MnF₂, MnO and MnTe, and NiO and Fe₂O₃ with a U, came out at 0.7 to 1.4 times their measured conductivities, but Cr₂O₃ at 3.4 times.", "The conductivity would be 11% higher without four-phonon scattering, and 2% higher in the relaxation-time approximation.", "Our own correction for the longest sound waves, which phono3py's mesh samples poorly, gives 12% of the conductivity.", "Tunnelling isn't calculated again for the mean values without four-phonon scattering, with one isotope of each element and in grains, but is held at 0.31 W/(m K).", "By the fitted force constants, the lowest optical mode at Γ is 92 cm⁻¹, with 72% of its kinetic energy on Mn and 28% on S; and the lowest mode of the waves that double the cell, at X, is 73 cm⁻¹, moving the atoms mostly across the wavevector, with 60% of its kinetic energy on Mn and 40% on S.", "At 600 K its phonons are strongly damped. Heat then also shifts their frequencies, which is left out, and can change the value by a third or more.", "A separate calculation of its harmonic spectrum, by frozen waves, found no imaginary mode at its own wavevectors.", "The remaining notes are on the crystal's structure and ground state.", "The crystal lies 64 meV per atom above another structure of this formula, one built by analogy with a form of VS₂, in space group P-3m1.", "In its magnetic order, a distortion shifts atoms by up to 0.02 Å, which is averaged out in the structure that is given.", "Without a U, the gap in r²SCAN of a compound with moments on an open d shell can be several times too narrow."]}, "run_times": {"this_property": ["Drawing of randomly displaced supercells: 1 s on 4 vCPUs (Intel Xeon).", "r²SCAN single point, 36 runs (spin-polarised): from 28 s (96 atoms, 3 k-points) to 2.1 min (120 atoms, 8 k-points) on 16 vCPUs (AMD EPYC), summing to 35 min.", "PBEsol+U single point (24 atoms, 24 k-points, spin-polarised): 22 s on 4 vCPUs (AMD EPYC).", "PBEsol+U single point (24 atoms, 100 k-points, spin-polarised): 25 s on 16 vCPUs (AMD EPYC).", "PBEsol+U relaxation (24 atoms, 24 k-points, spin-polarised, 5 steps): 25 s on 16 vCPUs (AMD EPYC).", "PBEsol+U single point with band energies, 3 runs (24 atoms, 100 k-points, spin-polarised): from 27 s (bands at 26 k-points) to 44 s (bands at 45 k-points) on 16 vCPUs (AMD EPYC), summing to 1.9 min.", "PBEsol+U DFPT permittivity and Born charges with their ground state (24 atoms, 48 k-points, 256-point k-mesh for the field's response in a reduced basis, spin-polarised): 8.7 min on 16 vCPUs (AMD EPYC).", "phono3py and FourPhonon, phonon Boltzmann transport with three-phonon scattering and randomly sampled four-phonon processes, after a fit of force constants to given forces (12 atoms, 729 three-phonon q-points): 2.8 min on 16 vCPUs (AMD EPYC).", "Together these used 13 vCPU-hours."]}}